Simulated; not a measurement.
{"title": "PH₃(g) → PH₂* + H*, at two bonded surface atoms (bare Al and bare As) on AlAs(110)", "sort": "dissociative adsorption", "process": "epitaxy on AlAs from the vapour, or its doping, pretreatment or contamination", "equation": "PH₃(g) → PH₂* + H*", "surface": "AlAs(110): unreconstructed, and the face of cleavage rather than the usual one of growth. It is clean. The site is two bonded surface atoms (Al and As), which are bare. In the equation, * marks a group on the surface.", "molecules": ["phosphine"], "series": [{"series": "dissociative adsorption, as the crystal changes (reaction: PH₃(g) → PH₂* + H*; face: (110); cover of the other sites: none; site: two bonded surface atoms)", "what_changes": "the crystal", "here": "AlAs, at two bonded surface atoms (bare Al and bare As)"}, {"series": "dissociative adsorption, as the reaction changes (crystal: AlAs; face: (110); cover of the other sites: none; at two bonded surface atoms (bare Al and bare As))", "what_changes": "the reaction", "here": "PH₃(g) → PH₂* + H*"}, {"series": "dissociative adsorption, as the face changes (reaction: PH₃(g) → PH₂* + H*; crystal: AlAs; cover of the other sites: none)", "what_changes": "the face", "here": "(110), at two bonded surface atoms (bare Al and bare As)"}], "method": {"slab": "The slab has 5 atomic layers, and was built at the bulk's r²SCAN+rVV10 lattice constants. Its lowest layer is held, as is the underside's ending of H. The top's reconstruction and cover were chosen, and weren't tested against others. For this record DFT relaxed all but the 24 held atoms of the slab's 72 (Al₃₀As₃₀H₁₂), in a periodic cell of 12.02 by 11.33 Å at 90° (1.36 nm²) that is 25 Å high.", "dft": "Plane-wave PAW DFT in our DFT code, with a cutoff of 510 eV (around which the plane waves fade out), a 2×2 mesh of k-points shifted from Γ by 0.5 and 0.5 of a step, Gaussian smearing of 0.02 eV and a dipole correction. Each gas is one molecule in a box, at the same cutoff. Structures were converged on r²SCAN+rVV10's own forces, to 0.03 eV/Å unless a doubt says otherwise, by our optimiser, in which a learned potential only chooses the next point. Each energy is then a single point with a search for lower electronic states, magnetic ones included. The values in HSE06-D3(BJ), rev-vdW-DF2, RPBE and ωB97M-V are such single points on r²SCAN+rVV10's structures, and not those methods' own minima or saddles. RPBE has no dispersion term, so can put a state that dispersion binds, as it does a large adsorbed molecule, far too high.", "search": "Paths were searched with the potential PET-MAD (PET-MAD-S 1.6, learned from r²SCAN without spin), with D3(BJ) added. From 2 choices of reacting atoms it relaxed 101 poses with the bonds half made, tried to climb from 16 of them to saddles, and drove the bonds from 10 other starts, and found 13 paths, repeats included. The choices were of these sorts: PH₂ goes to the Al atom and H to the As atom; PH₂ goes to the As atom and H to the Al atom. 4 of the lowest paths were then tried in DFT. The record gives one that runs downhill from the gas if there is one, and otherwise the lowest, preferring those without side reactions. Each saddle has a negative curvature in DFT, and was followed down on both sides. A lower path, or another reaction altogether, may exist. Any barrier between the gas and the path's start wasn't searched for in DFT.", "zero_point_terms": "They are harmonic, from the vibrations of 10 atoms at and around the reacting bonds, with all the others held. Each is for r²SCAN+rVV10's own states, and needn't suit a method whose value is between others.", "warnings": "The optimiser's points go through the program's interface for dynamics, which can warn of a trajectory's energy whenever the search jumps to an unrelated structure. A real change of electronic state at a given structure shows against its single point, and is then listed as a doubt."}, "known_errors": ["This sort of step missed our check against measurements. Against 3 measured activation energies of hydrides' and HCl's sticking on Si(001) and Ge(001), with zero-point terms added and the lowest of our mechanisms for each, r²SCAN+rVV10 was off by 0.33 eV on average (98% of their mean size), and too low in each. On the same structures the error was 0.26 eV (77%) in HSE06-D3(BJ), 0.21 eV (62%) in rev-vdW-DF2, 0.19 eV (57%) in RPBE. An apparent activation energy of sticking is only a rough measure of the saddle's energy from the gas.", "In 94 random steps of this kind, a second search with two to four times the tries found a path more than 0.1 eV lower, or one with no barrier, in 6, where barriers averaged 1.0 eV. Six slower ones hadn't ended, and neither search can find a mechanism that wasn't among its routes.", "On our structures, mostly of non-metals, VASP's single points repeated 133 of r²SCAN+rVV10's barriers to 0.008 eV on average (1% of their mean size), and 159 reaction energies to 0.012 eV (1%). A finer k-mesh moved such values by under 0.01 eV on average (under 1%), and by 0.17 eV at most.", "Energies are electronic ones, extrapolated to no smearing, with no zero-point, thermal or entropy terms and no spin–orbit coupling. They hold for this slab and coverage, and the slab's size wasn't varied for this case."], "reacting_bonds": {"site_and_mechanism": "PH₂ goes to the Al atom and H to the As atom", "bonds_to_form": ["P73–Al8", "H74–As4"], "bonds_to_break": ["P73–H74"]}, "outcome": "One saddle was found on the path.", "values": [{"quantity": "barrier", "definition": "The energy of the saddle less that of the path's start.", "eV": {"r²SCAN+rVV10": 1.38, "HSE06-D3(BJ)": 1.44, "rev-vdW-DF2": 1.33, "RPBE": 1.33, "ωB97M-V": 1.68}, "agreement": "The slab's 4 methods with dispersion span 0.35 eV, or 25% of r²SCAN+rVV10's value.", "zero_point_term_to_add_eV": {"r²SCAN+rVV10": -0.12}}, {"quantity": "saddle's energy from the gas", "definition": "The energy of the saddle less that of the reactants apart. It's negative where the saddle lies below the gas's level.", "eV": {"r²SCAN+rVV10": 0.37, "HSE06-D3(BJ)": 0.29, "rev-vdW-DF2": 0.45, "RPBE": 0.89, "ωB97M-V": 0.71}, "agreement": "The slab's 4 methods with dispersion agree on the sign, and span 0.42 eV, or 114% of r²SCAN+rVV10's value. RPBE, without dispersion, has the same sign as r²SCAN+rVV10.", "zero_point_term_to_add_eV": {"r²SCAN+rVV10": -0.04}}, {"quantity": "reverse barrier", "definition": "The energy of the saddle less that of the path's end.", "eV": {"r²SCAN+rVV10": 1.03, "HSE06-D3(BJ)": 1.09, "rev-vdW-DF2": 1.0, "RPBE": 1.02, "ωB97M-V": 1.35}, "agreement": "The slab's 4 methods with dispersion span 0.35 eV, or 34% of r²SCAN+rVV10's value.", "zero_point_term_to_add_eV": {"r²SCAN+rVV10": -0.06}}, {"quantity": "adsorption energy", "definition": "The energy of the path's start less that of the reactants apart. It's negative where the gas binds, before it reacts. Only places near the reacting sites were searched.", "eV": {"r²SCAN+rVV10": -1.01, "HSE06-D3(BJ)": -1.16, "rev-vdW-DF2": -0.88, "RPBE": -0.44, "ωB97M-V": -0.97}, "agreement": "The slab's 4 methods with dispersion agree on the sign, and span 0.28 eV, or 28% of r²SCAN+rVV10's value. RPBE, without dispersion, has the same sign as r²SCAN+rVV10.", "zero_point_term_to_add_eV": {"r²SCAN+rVV10": 0.08}}, {"quantity": "reaction energy", "definition": "The energy of the path's end less that of the reactants apart. It's negative where the step releases energy. The product is the minimum in which this path ends, and may not be the lowest.", "eV": {"r²SCAN+rVV10": -0.66, "HSE06-D3(BJ)": -0.81, "rev-vdW-DF2": -0.55, "RPBE": -0.13, "ωB97M-V": -0.64}, "agreement": "The slab's 4 methods with dispersion agree on the sign, and span 0.26 eV, or 39% of r²SCAN+rVV10's value. RPBE, without dispersion, has the same sign as r²SCAN+rVV10.", "zero_point_term_to_add_eV": {"r²SCAN+rVV10": 0.03}}], "rate_constants": {"about": "log₁₀ of rates in s⁻¹ over one saddle at one site, by harmonic transition-state theory. Each takes its method's energies, and r²SCAN+rVV10's quantum vibrations of the atoms that the zero-point terms cover, with those under 50 cm⁻¹ raised to that. The spread is that of the methods with dispersion. It isn't the whole error, since tunnelling, other paths, anharmonic motion and the other atoms' entropy are left out. None is given where a barrier is too low for the theory, or from a molecule that the method binds by under 3kT. They haven't been checked against measurements, and aren't rates of growth or etching.", "tables": [{"of": "From the gas over the saddle. It's for a free site and an ideal gas at 1 Torr, and holds while adsorbed molecules mostly desorb again. None is given where they would mostly fill the site.", "rates": [{"celsius": 400, "log10_per_second": {"r²SCAN+rVV10": -0.4, "HSE06-D3(BJ)": 0.3, "rev-vdW-DF2": -1.0, "RPBE": -4.2, "ωB97M-V": -2.9}, "spread_in_decades": 3.2}, {"celsius": 550, "log10_per_second": {"r²SCAN+rVV10": 0.2, "HSE06-D3(BJ)": 0.7, "rev-vdW-DF2": -0.3, "RPBE": -3.0, "ωB97M-V": -1.9}, "spread_in_decades": 2.6}, {"celsius": 700, "log10_per_second": {"r²SCAN+rVV10": 0.7, "HSE06-D3(BJ)": 1.1, "rev-vdW-DF2": 0.2, "RPBE": -2.0, "ωB97M-V": -1.1}, "spread_in_decades": 2.2}]}, {"of": "From the path's start over the saddle. The molecule can desorb instead, so this doesn't rank gases by how readily they react.", "rates": [{"celsius": 400, "log10_per_second": {"r²SCAN+rVV10": 2.8, "HSE06-D3(BJ)": 2.4, "rev-vdW-DF2": 3.2, "RPBE": 3.3, "ωB97M-V": 0.6}, "spread_in_decades": 2.6}, {"celsius": 550, "log10_per_second": {"r²SCAN+rVV10": 4.6, "HSE06-D3(BJ)": 4.2, "rev-vdW-DF2": 4.9, "RPBE": 5.0, "ωB97M-V": 2.8}, "spread_in_decades": 2.1}, {"celsius": 700, "log10_per_second": {"r²SCAN+rVV10": 5.8, "HSE06-D3(BJ)": 5.5, "rev-vdW-DF2": 6.1, "RPBE": 6.1, "ωB97M-V": 4.3}, "spread_in_decades": 1.8}]}, {"of": "Backwards from the path's end over the saddle.", "rates": [{"celsius": 400, "log10_per_second": {"r²SCAN+rVV10": 5.2, "HSE06-D3(BJ)": 4.7, "rev-vdW-DF2": 5.4, "RPBE": 5.3, "ωB97M-V": 2.8}, "spread_in_decades": 2.6}, {"celsius": 550, "log10_per_second": {"r²SCAN+rVV10": 6.6, "HSE06-D3(BJ)": 6.2, "rev-vdW-DF2": 6.7, "RPBE": 6.6, "ωB97M-V": 4.6}, "spread_in_decades": 2.1}, {"celsius": 700, "log10_per_second": {"r²SCAN+rVV10": 7.5, "HSE06-D3(BJ)": 7.2, "rev-vdW-DF2": 7.6, "RPBE": 7.6, "ωB97M-V": 5.8}, "spread_in_decades": 1.8}]}]}, "states": {"about": "All of these are r²SCAN+rVV10's, unless a key names another method. An atom's number is its place in the cell, and a bonded neighbour is any atom within about 1.3 times the sum of the covalent radii, which at a saddle can be a mere contact. Energies count from the surface before the step, with any arriving gas far away. An imaginary wavenumber is from DFT's curvature along a direction that the optimiser's model gave, so its size is a lower limit. Stiff vibrations are the harmonic ones above 1300 cm⁻¹, of the atoms around the reacting bonds alone. A slab's gap and edges are those of the whole thin slab at its k-points, surface states and underside included, so they aren't the material's own. Those points omit Γ, so they can overstate even the slab's gap, and serve only to compare states. Where a molecule has no bound empty level, its LUMO is a state of its box. The dipole is the whole cell's, and is positive where its positive end is on top.", "in_order": [{"state": "the surface before the step", "is": "a minimum", "bonded_neighbours_Å": {"As4": "Al7 2.41, Al8 2.41, Al16 2.46", "Al8": "As5 2.41, As20 2.41, As4 2.41"}, "bader_charges_e": {"As4": -1.93, "Al8": 1.97}, "gap_eV": {"r²SCAN+rVV10": 1.86, "HSE06-D3(BJ)": 2.21}, "band_edges_from_the_vacuum_eV": {"r²SCAN+rVV10": {"highest_filled": -5.81, "lowest_empty": -3.95}, "HSE06-D3(BJ)": {"highest_filled": -6.01, "lowest_empty": -3.8}}, "dipole_e_Å": 0.06}, {"state": "the arriving gas", "is": "a molecule of PH₃", "lengths_Å": {"P73–H74": 1.42}, "stiff_vibrations_per_cm": [2395, 2403, 2405], "bonded_neighbours_Å": {"P73": "H74 1.42, H75 1.42, H76 1.42", "H74": "P73 1.42"}, "bader_charges_e": {"P73": 1.52, "H74": -0.51}, "homo_lumo_gap_eV": {"r²SCAN+rVV10": 6.77, "HSE06-D3(BJ)": 6.92}}, {"state": "the path's start", "is": "a minimum", "energy_eV": -1.01, "lengths_Å": {"P73–Al8": 2.47, "H74–As4": 3.8, "P73–H74": 1.41}, "stiff_vibrations_per_cm": [2429, 2458, 2470], "bonded_neighbours_Å": {"As4": "Al7 2.40, Al16 2.45, Al8 2.45", "Al8": "As20 2.44, As5 2.45, As4 2.45, P73 2.47", "P73": "H76 1.41, H74 1.41, H75 1.41, Al8 2.47", "H74": "P73 1.41"}, "bader_charges_e": {"As4": -1.94, "Al8": 2.08, "P73": 1.42, "H74": -0.49, "sum over the atoms from the gas": -0.04}, "gap_eV": {"r²SCAN+rVV10": 1.9, "HSE06-D3(BJ)": 2.26}, "dipole_e_Å": 0.5}, {"state": "the saddle", "is": "a saddle", "energy_eV": 0.37, "lengths_Å": {"P73–Al8": 2.38, "H74–As4": 1.74, "P73–H74": 1.84}, "angles_deg": {"H74–P73–Al8": 77, "P73–H74–As4": 120}, "imaginary_wavenumber_per_cm": 843, "stiff_vibrations_per_cm": [2366, 2430], "bonded_neighbours_Å": {"As4": "H74 1.74, Al7 2.41, Al16 2.45, Al8 2.51", "Al8": "P73 2.38, As20 2.43, As5 2.44, As4 2.51", "P73": "H75 1.41, H76 1.42, H74 1.84, Al8 2.38", "H74": "As4 1.74, P73 1.84"}, "bader_charges_e": {"As4": -1.63, "Al8": 2.1, "P73": 0.51, "H74": 0.03, "sum over the atoms from the gas": -0.45}, "gap_eV": {"r²SCAN+rVV10": 1.92, "HSE06-D3(BJ)": 2.27}, "dipole_e_Å": 0.18}, {"state": "the path's end", "is": "a minimum", "energy_eV": -0.66, "lengths_Å": {"P73–Al8": 2.34, "H74–As4": 1.51, "P73–H74": 4.08}, "stiff_vibrations_per_cm": [2202, 2364, 2376], "bonded_neighbours_Å": {"As4": "H74 1.51, Al7 2.44, Al16 2.48, Al8 2.55", "Al8": "P73 2.34, As5 2.45, As20 2.49, As4 2.55", "P73": "H75 1.42, H76 1.42, Al8 2.34", "H74": "As4 1.51"}, "bader_charges_e": {"As4": -1.22, "Al8": 2.09, "P73": 0.3, "H74": -0.2, "sum over the atoms from the gas": -0.9}, "gap_eV": {"r²SCAN+rVV10": 1.91, "HSE06-D3(BJ)": 2.27}, "dipole_e_Å": -0.1}]}, "structures": {"about": "Positions in Å of the reacting groups and the atoms that hold them, with the vacuum along +z. The slab is periodic in its plane, so two bonded atoms may be printed a cell apart. The minima and saddles are r²SCAN+rVV10's.", "the path's start": "As4 2.00 4.01 15.51; As5 6.02 3.99 15.51; Al7 0.01 5.16 14.85; Al8 4.02 5.33 15.07; Al16 2.00 2.80 13.38; As20 4.01 7.01 13.29; P73 4.09 6.63 17.17; H74 3.88 5.80 18.29; H75 3.16 7.65 17.41; H76 5.29 7.27 17.53", "the saddle": "As4 2.00 4.16 15.25; As5 6.01 4.00 15.51; Al7 -0.10 5.24 14.81; Al8 4.12 5.51 15.17; Al16 2.01 2.67 13.31; As20 4.03 7.05 13.29; P73 3.41 5.89 17.41; H74 2.45 4.40 16.91; H75 2.39 6.86 17.37; H76 4.27 6.48 18.37", "the path's end": "As4 2.04 4.28 15.16; As5 6.03 3.95 15.53; Al7 -0.17 5.26 14.83; Al8 4.21 5.59 15.42; Al16 2.01 2.72 13.24; As20 4.01 6.97 13.37; P73 4.04 6.53 17.56; H74 1.84 3.33 16.32; H75 3.39 7.73 17.13; H76 5.34 7.11 17.49"}, "run_times": ["relaxations with the learned potential PET-MAD and D3(BJ) (72 atoms): 16 s on 8 vCPUs (AMD EPYC).", "search for the step's paths with the learned potential PET-MAD and D3(BJ) (76 atoms): 1,511 s on 16 vCPUs (AMD EPYC).", "r²SCAN+rVV10 relaxation in our DFT code, with the learned potential PET-MAD choosing the steps, 2 runs (72 to 76 atoms): 72 to 154 s each on 16 vCPUs (Intel Xeon).", "r²SCAN+rVV10 single point in our DFT code, with a search for lower electronic states, 5 runs (72 to 76 atoms): 76 to 121 s each on 16 vCPUs (AMD EPYC).", "r²SCAN+rVV10 relaxation of a molecule in our DFT code, with the learned potential PET-MAD choosing the steps, 2 runs (4 atoms): 12 to 22 s each on 8 vCPUs (AMD EPYC).", "r²SCAN+rVV10 single point of a molecule in our DFT code, with a search for lower electronic states (4 atoms): 16 s on 8 vCPUs (AMD EPYC).", "r²SCAN+rVV10 search for saddles and their ends in our DFT code, with the learned potential PET-MAD choosing the steps (76 atoms): 867 s on 16 vCPUs (AMD EPYC).", "rev-vdW-DF2 single point of a molecule in our DFT code, with a search for lower electronic states (4 atoms): 9 s on 8 vCPUs (AMD EPYC).", "RPBE single point of a molecule in our DFT code, with a search for lower electronic states (4 atoms): 6 s on 8 vCPUs (AMD EPYC).", "HSE06-D3(BJ) single point of a molecule in our DFT code, with a search for lower electronic states (4 atoms): 10 s on 8 vCPUs (AMD EPYC).", "ωB97M-V single point of a molecule in our DFT code, with a search for lower electronic states (4 atoms): 29 s on 8 vCPUs (AMD EPYC).", "rev-vdW-DF2 single point in our DFT code, with a search for lower electronic states (72 atoms): 124 s on 16 vCPUs (Intel Xeon).", "RPBE single point in our DFT code, with a search for lower electronic states (72 atoms): 184 s on 16 vCPUs (Intel Xeon).", "HSE06-D3(BJ) single point in our DFT code, with a search for lower electronic states (72 atoms): 419 s on 16 vCPUs (AMD EPYC).", "ωB97M-V single point in our DFT code, with a search for lower electronic states (72 atoms): 5,268 s on 16 vCPUs (Intel Xeon).", "rev-vdW-DF2 single points on 3 structures in our DFT code, with a search for lower electronic states (76 atoms): 206 s on 16 vCPUs (AMD EPYC).", "RPBE single points on 3 structures in our DFT code, with a search for lower electronic states (76 atoms): 686 s on 16 vCPUs (Intel Xeon).", "HSE06-D3(BJ) single points on 3 structures in our DFT code, with a search for lower electronic states (76 atoms): 2,011 s on 16 vCPUs (Intel Xeon).", "ωB97M-V single points on 3 structures in our DFT code, with a search for lower electronic states (76 atoms): 7,414 s on 16 vCPUs (Intel Xeon).", "r²SCAN+rVV10 force constants by finite differences in our DFT code, 4 runs (72 to 76 atoms): 604 to 1,131 s each on 16 vCPUs (AMD EPYC, Intel Xeon).", "r²SCAN+rVV10 force constants by finite differences in our DFT code (4 atoms): 36 s on 8 vCPUs (AMD EPYC)."]}